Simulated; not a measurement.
{"formula": "K2Na2Sm4Nb2O13", "space_group": "C2/c", "property": "Bader charges", "method": {"name": "r²SCAN, with Bader's analysis of the density", "program": "our DFT code", "known_error": "In our tests on ten compounds of lanthanides with 4f in the core, our DFT code's charge on the lanthanide was 0.03 to 0.08 e higher than VASP's, and no other element's differed by more."}, "notes": ["Sites are numbered by element in the order of the structure's list, and are given only where an element's atoms differ by 0.05 e or more.", "A Bader charge is not an oxidation state: in a salt it's usually smaller, and in an alloy it also counts how the atoms share the space.", "Our own script averages the atoms' charges, and gives any maximum of the density on a bond between two like atoms of a non-metal or metalloid to those atoms.", "The remaining notes are on the crystal's structure and ground state.", "Sm is calculated as trivalent, with its 4f electrons held in the core, so their moment and levels are left out. Its PAW file is pslibrary's, regenerated with an added f projector that was set by agreement with VASP.", "Sm's empty 4f level may really lie below the conduction band, and narrow the gap.", "The gap in r²SCAN is usually too narrow, unless a real 4f level lies inside it."], "values": {"mean_charges_e": {"K": 0.85, "Na": 0.87, "Sm": 2.19, "Nb": 2.7, "O": -1.35}, "charges_of_unlike_sites_e": {"O1": -1.45, "O2": -1.43, "O3": -1.35, "O4": -1.34, "O5": -1.36, "O6": -1.35, "O7": -1.26}, "mean_basin_volumes_Å3": {"K": 19.3, "Na": 8.1, "Sm": 15.6, "Nb": 10.2, "O": 15.9}}, "structure": {"cell": {"a": 24.155, "b": 5.67, "c": 11.223, "beta": 116.48}, "sites": [["K", "8f", 0.2492, 0.0527, 0.1329], ["Na", "8f", 0.159, 0.4627, 0.5232], ["Sm", "8f", 0.0632, 0.0461, 0.9503], ["Sm", "8f", 0.0631, 0.4627, 0.6727], ["Nb", "8f", 0.1515, 0.0337, 0.2833], ["O", "4e", 0, 0.7423, 0.25], ["O", "8f", 0.0011, 0.2514, 0.4759], ["O", "8f", 0.1019, 0.2304, 0.3411], ["O", "8f", 0.1308, 0.1917, 0.639], ["O", "8f", 0.1324, 0.2721, 0.1403], ["O", "8f", 0.1352, 0.2259, 0.8771], ["O", "8f", 0.2357, 0.0639, 0.3764]], "relaxed_in": "r²SCAN", "starting_structure": "a measured one from the Crystallography Open Database"}, "ground_state": {"method": "r²SCAN", "program": "our DFT code", "energy_above_hull_meV_per_atom": 0, "magnetic_order_without_4f_moments": "none"}, "run_times": {"this_property": ["Our DFT code, r²SCAN single point with Bader charges (46 atoms, 64 k-points): 56 s on 16 vCPUs (Intel Xeon)."]}}